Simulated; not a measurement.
{"subject": "A step of wet etching: the Si–F bond of Si(OH)F₂–F, attacked in water by OH⁻, with 3 further water molecules", "context": "The molecule can be a dissolved product of etching. The etchant is met in TMAH, KOH and ammonia baths. Clusters and etchants are crossed systematically, so this needn't be a workable etch, and one step's rate isn't a film's etch rate.", "cluster_smiles": "O[Si:1](F)(F)[F:2]", "etchant_smiles": "[OH-:3]", "numbered_atoms": "1 is the centre, 2 leaves it, and 3 or an atom like it attacks. Protons on N, O, S and halogens are free to move, so the names are of the starting forms.", "total_charge": -1, "method": {"search": "A learned potential (OrbMol-v2), with a correction for the solvent that we fitted to DFT, searched at random for the complexes, intermediates and saddles, with protons passing directly or by way of the other molecules. It kept only paths on which the named etchant breaks the named bond, though a water may bind the centre too, and which leave the cluster's other bonds whole. So an attack by another of the molecules, on another bond or on a capping group may be faster. Most of that search ran on a quicker network that we taught to copy the potential, which then refined the lowest. All structures are closed shells, so no path by way of radicals, or of the solid's own electrons and holes, was searched.", "structures_and_vibrations": "B3LYP-D4 in PySCF, in a C-PCM continuum of water with SMD's radii (but at least 2 Å for metals), then converged the lowest candidates, followed each saddle downhill to both its ends by relaxations in short steps, and gave the vibrations, by differences of its forces. Its basis is def2-SVP on H to F, and def2-TZVP on heavier atoms without the main groups' f functions, with diffuse functions on N, chalcogens and halogens. Every structure, vibration and energy here is from DFT or beyond. ", "energies": "Final energies are single points by PySCF, in the def2-TZVPD basis with density fitting, in SMD's continuum of water at 25 °C, with SMD18's radii for Br and I and at least 2 Å for each metal. Elements past Kr have def2's scalar-relativistic core potentials, and there is no other relativity, no spin–orbit coupling and no counterpoise correction. The second continuum is C-PCM, with 1.2 times the van der Waals radii (1.32 Å for H, and at least 2.4 Å for metals) and no surface tensions. The values in a vacuum are on the same structures. There most ions with two or more negative charges don't bind their last electrons, which only the basis holds in. CCSD(T) is a composite estimate of its basis limit in a vacuum, with ωB97M-V's solvation energy added: Hartree–Fock in quadruple zeta, MP2's correlation extrapolated from triple and quadruple zeta (both by PySCF), and Psi4's DLPNO-CCSD(T) less its local MP2 in triple zeta, with its normal cut-offs, but for a tight one on pairs and looser ones on triples. The bases are jun-cc-pV(n+d)Z for H, B to F and Al to Cl, cc-pwCVnZ for the d block, and aug-cc-pwCVnZ less its highest diffuse shell for the heavier p block, with core potentials from Cu on. The d block's outer cores and the heavier p block's d shells are correlated, and other cores are frozen. On 14 small reactions of ours, the local approximation was 0.014 eV (0.6% of their mean size) from canonical CCSD(T) on average, and at most 0.04 eV (3%), and bound every complex a little too weakly.", "charges_and_bond_orders": "Charges, Wiberg's bond orders (both in intrinsic atomic orbitals) and frontier levels are ωB97M-V's in SMD. Atoms are numbered by their lines in that point's own structure, and angles are in degrees.", "free_energies": "A free energy adds to each method's energy the zero-point and thermal terms of a rigid rotor and harmonic oscillator, with Grimme's free-rotor entropy for soft modes, at 1 mol/L. Each state is the lowest arrangement that was found for it, with no symmetry number or entropy of conformers, so values are for one bond. Changes of conformer and of hydrogen bonds, the moves of protons away from an intermediate's centre or within the reactants' and products' complexes, and a metal's uptake of water are all taken to be fast.", "barriers_and_rates": "The barrier is the largest rise in free energy along the path, from the separate reactants, their complex, or any intermediate that is reached before that rise's top. B3LYP-D4, with estimated thermal terms, judges which minima off the path are so reached. But where such a minimum seemed deep enough to raise the barrier, and its way in lay within about 30 kJ/mol of that top, ωB97M-V at 25 °C settles it for all methods. Every method's barrier is along the path that is lowest by ωB97M-V, which needn't be its own lowest. Rates are Eyring's, with no tunnelling or recrossing. The continuum is that of pure water at 25 °C at every temperature, which is a rough stand-in for a hot or concentrated bath, and its own entropy is counted in the energy. Bringing molecules together costs a gas's entropy here, so a barrier from the separate reactants probably grows too fast with temperature, by roughly 15 kJ/mol in 100 K, and these rates give no reliable activation energy."}, "known_errors": "These calculations missed their check against measurements, in every method. On 31 measured rates of molecules in water, ωB97M-V's barriers are 13 kJ/mol (17%) off on average, which is over a hundredfold in rate. It orders 49 of 53 clearly different pairs of molecules' rates rightly, but its differences are about as far off as the measured ones are large. Against 19 etch rates of Si, Ge and their compounds, each taken as one site's barrier, it's 27 kJ/mol (30%) off, and orders only 16 of 21 clear pairs rightly, so it doesn't predict selectivities. Its 22 activation energies are 30 kJ/mol (51%) too low on average. No molecule tested an oxidation, fluoride's attack on Si, or any bond of Si or Ge but Si–O, and nothing tested HfO₂, ZrO₂, a low-k film or any III–V compound but AlN. Water's own path also runs in such a bath, so a barrier above water's doesn't mean that this etchant slows the step. In our own tests, three new searches in place of the one, with an earlier and less thorough way of following them up, moved 102 barriers by 4 kJ/mol (6%) on average, 13 of them by over 10, and by at most 26. Converging and vibrating the structures again in a triple-zeta basis on every atom moved 21 smaller cases' barriers by 1.2 kJ/mol (1.4%) on average, and by at most 4. The forces leave out the grid's response. Adding it, on a finer grid, moved 34 structures' free energies by 0.3 kJ/mol on average (0.4% of a typical barrier), and by at most 3.", "separate_reactants": {"about": "The zero of every level is the cluster alone at 1 mol/L, and the etchant together with its waters at 1 mol/L, each in the continuum.", "cluster": {"centre": "Si2", "centre's_charge": 2.16, "centre's_neighbours": [{"atoms": "Si2–F5", "group": "F, which leaves", "length_ang": 1.582, "bond_order": 0.66, "charge": -0.57, "hydrogen_bonds_accepted": 0}, {"atoms": "Si2–O1", "group": "OH", "length_ang": 1.594, "bond_order": 0.82, "charge": -0.9, "hydrogen_bonds_accepted": 0, "angle_from_the_leaving_atom": 108}, {"atoms": "Si2–F3", "group": "F", "length_ang": 1.586, "bond_order": 0.66, "charge": -0.57, "hydrogen_bonds_accepted": 0, "angle_from_the_leaving_atom": 108}, {"atoms": "Si2–F4", "group": "F", "length_ang": 1.586, "bond_order": 0.66, "charge": -0.57, "hydrogen_bonds_accepted": 0, "angle_from_the_leaving_atom": 108}], "highest_filled_eV": -13.021, "lowest_empty_eV": 0.587}, "etchant_with_its_waters": {"molecules": "OH⁻ + 3 H₂O", "highest_filled_eV": -9.85}}, "mechanism": "associative: the centre takes a new group, and the bond breaks afterwards", "lowest_path_found": [{"point": "the reactants' complex", "molecules": "SiOF₃⁻ + 4 H₂O", "free_energy_at_25_C_kJ_per_mol": {"ωB97M-V": -50.1, "PBE0-D3(BJ)": -47.4, "r²SCAN-D4": -49.3, "LC-ωPBE-D3(BJ)": -44.1, "CCSD(T)": -50.6, "ωB97M-V in C-PCM": -54.6}, "energy_without_thermal_terms_by_ωB97M-V_kJ_per_mol": -118.0, "centre": "Si2", "centre's_charge": 2.06, "centre's_neighbours": [{"atoms": "Si2–F5", "group": "F, which leaves", "length_ang": 1.608, "bond_order": 0.62, "charge": -0.59, "hydrogen_bonds_accepted": 0}, {"atoms": "Si2–O1", "group": "O", "length_ang": 1.552, "bond_order": 1.04, "charge": -1.06, "hydrogen_bonds_accepted": 3, "angle_from_the_leaving_atom": 115}, {"atoms": "Si2–F3", "group": "F", "length_ang": 1.608, "bond_order": 0.62, "charge": -0.59, "hydrogen_bonds_accepted": 0, "angle_from_the_leaving_atom": 103}, {"atoms": "Si2–F4", "group": "F", "length_ang": 1.608, "bond_order": 0.62, "charge": -0.59, "hydrogen_bonds_accepted": 0, "angle_from_the_leaving_atom": 103}]}, {"point": "saddle 1", "what": "Between the two ends of its descents, Si2–O7 forms, H10 moves from O9 to O1 and H13 moves from O7 to O9.", "unstable_mode_per_cm": "815i", "that_mode_mostly_changes": ["O9–H10", "O1–H10"], "free_energy_at_25_C_kJ_per_mol": {"ωB97M-V": 0.0, "PBE0-D3(BJ)": -0.6, "r²SCAN-D4": -8.4, "LC-ωPBE-D3(BJ)": 2.2, "CCSD(T)": 8.7, "ωB97M-V in C-PCM": -6.8}, "energy_without_thermal_terms_by_ωB97M-V_kJ_per_mol": -67.3, "centre": "Si2", "centre's_charge": 2.0, "centre's_neighbours": [{"atoms": "Si2–F5", "group": "F, which leaves", "length_ang": 1.673, "bond_order": 0.54, "charge": -0.64, "hydrogen_bonds_accepted": 0}, {"atoms": "Si2–O1", "group": "OH", "length_ang": 1.599, "bond_order": 0.9, "charge": -1.05, "hydrogen_bonds_accepted": 0, "angle_from_the_leaving_atom": 98}, {"atoms": "Si2–F3", "group": "F", "length_ang": 1.633, "bond_order": 0.58, "charge": -0.6, "hydrogen_bonds_accepted": 0, "angle_from_the_leaving_atom": 92}, {"atoms": "Si2–F4", "group": "F", "length_ang": 1.63, "bond_order": 0.59, "charge": -0.61, "hydrogen_bonds_accepted": 0, "angle_from_the_leaving_atom": 93}, {"atoms": "Si2–O7", "group": "OH₂", "length_ang": 2.026, "bond_order": 0.34, "charge": -0.74, "hydrogen_bonds_accepted": 0, "angle_from_the_leaving_atom": 171}], "other_changing_bonds": [{"atoms": "O1–H10", "length_ang": 1.19, "bond_order": 0.44}, {"atoms": "O9–H10", "length_ang": 1.23, "bond_order": 0.41}, {"atoms": "O9–H13", "length_ang": 1.678, "bond_order": 0.13}]}, {"point": "intermediate 1", "what": "an adduct", "molecules": "SiH₂O₂F₃⁻ + 3 H₂O", "free_energy_at_25_C_kJ_per_mol": {"ωB97M-V": -77.2, "PBE0-D3(BJ)": -68.8, "r²SCAN-D4": -72.7, "LC-ωPBE-D3(BJ)": -72.1, "CCSD(T)": -72.5, "ωB97M-V in C-PCM": -81.0}, "energy_without_thermal_terms_by_ωB97M-V_kJ_per_mol": -157.0, "centre": "Si2", "centre's_charge": 1.99, "centre's_neighbours": [{"atoms": "Si2–F5", "group": "F, which leaves", "length_ang": 1.647, "bond_order": 0.58, "charge": -0.61, "hydrogen_bonds_accepted": 0}, {"atoms": "Si2–O1", "group": "OH", "length_ang": 1.683, "bond_order": 0.67, "charge": -0.9, "hydrogen_bonds_accepted": 1, "angle_from_the_leaving_atom": 119}, {"atoms": "Si2–F3", "group": "F", "length_ang": 1.708, "bond_order": 0.5, "charge": -0.66, "hydrogen_bonds_accepted": 0, "angle_from_the_leaving_atom": 89}, {"atoms": "Si2–F4", "group": "F", "length_ang": 1.727, "bond_order": 0.47, "charge": -0.63, "hydrogen_bonds_accepted": 1, "angle_from_the_leaving_atom": 88}, {"atoms": "Si2–O8", "group": "OH", "length_ang": 1.653, "bond_order": 0.74, "charge": -0.95, "hydrogen_bonds_accepted": 0, "angle_from_the_leaving_atom": 119}]}, {"point": "saddle 2", "what": "Between the two ends of its descents, Si2–F5 breaks.", "unstable_mode_per_cm": "125i", "that_mode_mostly_changes": ["Si2–F5"], "free_energy_at_25_C_kJ_per_mol": {"ωB97M-V": -40.9, "PBE0-D3(BJ)": -34.8, "r²SCAN-D4": -42.2, "LC-ωPBE-D3(BJ)": -35.5, "CCSD(T)": -32.6, "ωB97M-V in C-PCM": -45.7}, "energy_without_thermal_terms_by_ωB97M-V_kJ_per_mol": -116.5, "centre": "Si2", "centre's_charge": 2.03, "centre's_neighbours": [{"atoms": "Si2–F5", "group": "F, which leaves", "length_ang": 2.474, "bond_order": 0.13, "charge": -0.69, "hydrogen_bonds_accepted": 2}, {"atoms": "Si2–O1", "group": "OH", "length_ang": 1.628, "bond_order": 0.77, "charge": -0.93, "hydrogen_bonds_accepted": 0, "angle_from_the_leaving_atom": 73}, {"atoms": "Si2–F3", "group": "F", "length_ang": 1.608, "bond_order": 0.62, "charge": -0.59, "hydrogen_bonds_accepted": 0, "angle_from_the_leaving_atom": 79}, {"atoms": "Si2–F4", "group": "F", "length_ang": 1.622, "bond_order": 0.59, "charge": -0.61, "hydrogen_bonds_accepted": 0, "angle_from_the_leaving_atom": 172}, {"atoms": "Si2–O6", "group": "OH", "length_ang": 1.605, "bond_order": 0.82, "charge": -0.94, "hydrogen_bonds_accepted": 0, "angle_from_the_leaving_atom": 86}]}, {"point": "the products' complex", "molecules": "SiH₂O₂F₂ + F⁻ + 3 H₂O", "free_energy_at_25_C_kJ_per_mol": {"ωB97M-V": -60.5, "PBE0-D3(BJ)": -64.0, "r²SCAN-D4": -65.9, "LC-ωPBE-D3(BJ)": -60.7, "CCSD(T)": -54.0, "ωB97M-V in C-PCM": -67.5}, "energy_without_thermal_terms_by_ωB97M-V_kJ_per_mol": -131.9, "centre": "Si2", "centre's_charge": 2.04, "centre's_neighbours": [{"atoms": "Si2–F5", "group": "F, which leaves", "length_ang": 3.583, "bond_order": 0, "charge": -0.68, "hydrogen_bonds_accepted": 3}, {"atoms": "Si2–O1", "group": "OH", "length_ang": 1.596, "bond_order": 0.84, "charge": -0.97, "hydrogen_bonds_accepted": 0}, {"atoms": "Si2–F3", "group": "F", "length_ang": 1.613, "bond_order": 0.61, "charge": -0.59, "hydrogen_bonds_accepted": 0}, {"atoms": "Si2–F4", "group": "F", "length_ang": 1.605, "bond_order": 0.62, "charge": -0.59, "hydrogen_bonds_accepted": 0}, {"atoms": "Si2–O6", "group": "OH", "length_ang": 1.604, "bond_order": 0.82, "charge": -0.95, "hydrogen_bonds_accepted": 0}], "imaginary_modes_counted_as_real_per_cm": ["8i"]}], "barrier": {"at_25_C_kJ_per_mol": {"ωB97M-V": 50.0, "PBE0-D3(BJ)": 46.8, "r²SCAN-D4": 40.9, "LC-ωPBE-D3(BJ)": 46.3, "CCSD(T)": 59.3, "ωB97M-V in C-PCM": 47.8}, "range_over_the_methods_kJ_per_mol": 18.4, "that_range_as_percent_of_ωB97M-V's_barrier": 37, "by_ωB97M-V_it_runs": "from the reactants' complex to saddle 1", "its_parts_by_ωB97M-V_kJ_per_mol": {"energy_in_a_vacuum": 81.1, "the_continuum": -30.4, "zero_point_energy": -8.7, "thermal_enthalpy": -5.9, "minus_T_times_entropy": 13.9}, "the_same_rise_by_the_structures'_B3LYP-D4_kJ_per_mol": 51.5}, "rates": [{"celsius": 25, "barrier_by_ωB97M-V_kJ_per_mol": 50.0, "log10_of_the_rate_per_second_with_1_mol_per_L_of_etchant": {"ωB97M-V": 4.0, "PBE0-D3(BJ)": 4.6, "r²SCAN-D4": 5.6, "LC-ωPBE-D3(BJ)": 4.7, "CCSD(T)": 2.4, "ωB97M-V in C-PCM": 4.4}, "log10_of_the_dilute_rate_constant_from_the_separate_reactants_by_ωB97M-V_L_per_mol_s": "so high that the reactants' meeting would limit it"}, {"celsius": 80, "barrier_by_ωB97M-V_kJ_per_mol": 52.1, "log10_of_the_rate_per_second_with_1_mol_per_L_of_etchant": {"ωB97M-V": 5.2, "PBE0-D3(BJ)": 5.6, "r²SCAN-D4": 6.5, "LC-ωPBE-D3(BJ)": 5.7, "CCSD(T)": 3.8, "ωB97M-V in C-PCM": 5.5}}], "another_path": {"mechanism": "associative: the centre takes a new group, and the bond breaks afterwards", "points": ["the reactants' complex", {"point": "saddle 3", "what": "Between the two ends of its descents, Si2–O7 forms and H10 moves from O9 to O1.", "unstable_mode_per_cm": "691i", "that_mode_mostly_changes": ["O9–H10", "O1–H10"], "free_energy_at_25_C_kJ_per_mol": {"ωB97M-V": 0.0, "PBE0-D3(BJ)": 0.2, "r²SCAN-D4": -9.5, "LC-ωPBE-D3(BJ)": 2.7, "CCSD(T)": 9.5, "ωB97M-V in C-PCM": -6.4}, "energy_without_thermal_terms_by_ωB97M-V_kJ_per_mol": -72.3, "note": "By ωB97M-V, with the thermal terms, it lies under a neighbouring minimum, and so is no barrier from that side.", "centre": "Si2", "centre's_charge": 2.0, "centre's_neighbours": [{"atoms": "Si2–F5", "group": "F, which leaves", "length_ang": 1.677, "bond_order": 0.54, "charge": -0.64, "hydrogen_bonds_accepted": 0}, {"atoms": "Si2–O1", "group": "OH", "length_ang": 1.597, "bond_order": 0.9, "charge": -1.04, "hydrogen_bonds_accepted": 0, "angle_from_the_leaving_atom": 98}, {"atoms": "Si2–F3", "group": "F", "length_ang": 1.635, "bond_order": 0.58, "charge": -0.61, "hydrogen_bonds_accepted": 0, "angle_from_the_leaving_atom": 91}, {"atoms": "Si2–F4", "group": "F", "length_ang": 1.635, "bond_order": 0.58, "charge": -0.61, "hydrogen_bonds_accepted": 0, "angle_from_the_leaving_atom": 91}, {"atoms": "Si2–O7", "group": "OH₂", "length_ang": 1.976, "bond_order": 0.36, "charge": -0.73, "hydrogen_bonds_accepted": 0, "angle_from_the_leaving_atom": 169}], "other_changing_bonds": [{"atoms": "O1–H10", "length_ang": 1.17, "bond_order": 0.46}, {"atoms": "O9–H10", "length_ang": 1.254, "bond_order": 0.39}]}, {"point": "intermediate 2", "what": "an adduct", "molecules": "SiH₃O₂F₃ + OH⁻ + 2 H₂O", "free_energy_at_25_C_kJ_per_mol": {"ωB97M-V": 2.5, "PBE0-D3(BJ)": 2.1, "r²SCAN-D4": -6.9, "LC-ωPBE-D3(BJ)": 4.6, "CCSD(T)": 10.6, "ωB97M-V in C-PCM": -5.7}, "energy_without_thermal_terms_by_ωB97M-V_kJ_per_mol": -76.3, "centre": "Si2", "centre's_charge": 2.02, "centre's_neighbours": [{"atoms": "Si2–F5", "group": "F, which leaves", "length_ang": 1.673, "bond_order": 0.54, "charge": -0.64, "hydrogen_bonds_accepted": 0}, {"atoms": "Si2–O1", "group": "OH", "length_ang": 1.62, "bond_order": 0.81, "charge": -0.97, "hydrogen_bonds_accepted": 0, "angle_from_the_leaving_atom": 95}, {"atoms": "Si2–F3", "group": "F", "length_ang": 1.634, "bond_order": 0.59, "charge": -0.61, "hydrogen_bonds_accepted": 0, "angle_from_the_leaving_atom": 91}, {"atoms": "Si2–F4", "group": "F", "length_ang": 1.633, "bond_order": 0.59, "charge": -0.61, "hydrogen_bonds_accepted": 0, "angle_from_the_leaving_atom": 91}, {"atoms": "Si2–O7", "group": "OH₂", "length_ang": 1.906, "bond_order": 0.4, "charge": -0.73, "hydrogen_bonds_accepted": 0, "angle_from_the_leaving_atom": 171}]}, {"point": "saddle 4", "what": "Between the two ends of its descents, H13 moves from O7 to O6 and H17 moves from O6 to O9.", "unstable_mode_per_cm": "944i", "that_mode_mostly_changes": ["O9–H17", "O6–H17"], "free_energy_at_25_C_kJ_per_mol": {"ωB97M-V": -1.5, "PBE0-D3(BJ)": -4.7, "r²SCAN-D4": -16.0, "LC-ωPBE-D3(BJ)": -2.0, "CCSD(T)": 8.1, "ωB97M-V in C-PCM": -9.5}, "energy_without_thermal_terms_by_ωB97M-V_kJ_per_mol": -69.9, "note": "By ωB97M-V, with the thermal terms, it lies under a neighbouring minimum, and so is no barrier from that side.", "centre": "Si2", "centre's_charge": 2.02, "centre's_neighbours": [{"atoms": "Si2–F5", "group": "F, which leaves", "length_ang": 1.678, "bond_order": 0.54, "charge": -0.64, "hydrogen_bonds_accepted": 0}, {"atoms": "Si2–O1", "group": "OH", "length_ang": 1.634, "bond_order": 0.78, "charge": -0.95, "hydrogen_bonds_accepted": 0, "angle_from_the_leaving_atom": 93}, {"atoms": "Si2–F3", "group": "F", "length_ang": 1.637, "bond_order": 0.58, "charge": -0.61, "hydrogen_bonds_accepted": 0, "angle_from_the_leaving_atom": 90}, {"atoms": "Si2–F4", "group": "F", "length_ang": 1.637, "bond_order": 0.58, "charge": -0.61, "hydrogen_bonds_accepted": 0, "angle_from_the_leaving_atom": 90}, {"atoms": "Si2–O7", "group": "OH₂", "length_ang": 1.854, "bond_order": 0.45, "charge": -0.76, "hydrogen_bonds_accepted": 0, "angle_from_the_leaving_atom": 172}], "other_changing_bonds": [{"atoms": "O6–H13", "length_ang": 1.414, "bond_order": 0.27}, {"atoms": "O6–H17", "length_ang": 1.184, "bond_order": 0.46}, {"atoms": "O7–H13", "length_ang": 1.078, "bond_order": 0.57}, {"atoms": "O9–H17", "length_ang": 1.246, "bond_order": 0.41}]}, "intermediate 1", "saddle 2", "the products' complex"], "barrier_at_25_C_kJ_per_mol": {"ωB97M-V": 52.6, "PBE0-D3(BJ)": 49.5, "r²SCAN-D4": 42.3, "LC-ωPBE-D3(BJ)": 48.7, "CCSD(T)": 61.2, "ωB97M-V in C-PCM": 48.9}}, "net_reaction": {"about": "That bond's reaction with the neutral reagent, between separate molecules in the continuum with no explicit water, each at 1 mol/L but for water, which is pure. Against eight measured equilibria, ωB97M-V's net reactions are 28 kJ/mol (109%) too favourable for the four in which HF replaces a borate's OH, and 6 (47%) off on average for the rest. Against the NBS tables (Wagman et al., J. Phys. Chem. Ref. Data 11, Suppl. 2, 1982), ωB97M-V in SMD hydrates a lone HF 14 kJ/mol (43%) too weakly, and a water 4 kJ/mol (16%) too strongly, which by itself makes the side with HF too high.", "smiles": "O + O[Si](F)(F)F >> F + O[Si](O)(F)F", "free_energy_at_25_C_kJ_per_mol": {"ωB97M-V": 19.9, "PBE0-D3(BJ)": 18.9, "r²SCAN-D4": 22.8, "LC-ωPBE-D3(BJ)": 18.0, "CCSD(T)": 22.4, "ωB97M-V in C-PCM": 17.2}, "energy_without_thermal_terms_by_ωB97M-V_kJ_per_mol": 29.2}, "starts_in_the_search": 10515, "series": ["Si–F, with OH or F on the centre, in which what changes is the number of F groups on the centre", "Si(OH)F₂–F with each etchant"], "structures_ang": {"the separate cluster": ["O -0.261 -1.011 -0.725", "Si -0.049 0.326 0.116", "F -0.227 0.130 1.680", "F 1.379 0.985 -0.089", "F -1.134 1.374 -0.359", "H 0.292 -1.803 -0.622"], "the reactants' complex": ["O -0.514 0.586 -0.491", "Si -1.412 1.655 -1.171", "F -1.050 1.977 -2.705", "F -2.978 1.291 -1.228", "F -1.390 3.103 -0.472", "O 1.234 0.937 1.536", "O 1.493 -1.877 1.327", "O -1.219 -1.801 0.546", "O 1.537 -0.953 -1.490", "H 1.993 1.425 1.183", "H 0.592 0.886 0.780", "H 1.548 -0.913 1.508", "H 0.537 -2.001 1.134", "H -1.043 -0.901 0.163", "H -1.839 -1.648 1.274", "H 0.793 -0.355 -1.245", "H 1.719 -1.411 -0.647"], "saddle 1": ["O -1.299 0.052 -1.492", "Si -1.753 -1.163 -0.557", "F -2.118 -1.005 1.027", "F -1.515 -2.707 -1.022", "F -3.371 -1.207 -0.977", "O 0.685 0.173 2.319", "O 0.136 -1.320 0.161", "O 1.837 1.941 0.590", "O 1.074 0.482 -1.479", "H -0.142 0.319 -1.562", "H 1.082 0.902 1.772", "H 0.262 -0.844 1.031", "H 0.730 -0.810 -0.467", "H 1.411 2.808 0.527", "H 1.589 1.461 -0.255", "H -0.104 0.563 2.726", "H 1.498 0.356 -2.340"], "intermediate 1": ["O 0.617 1.827 -0.443", "Si -1.028 1.485 -0.333", "F -1.282 2.869 0.634", "F -0.768 0.158 -1.407", "F -2.048 2.121 -1.459", "O -1.419 -2.259 0.742", "O 2.373 -0.078 0.583", "O -1.651 0.517 0.853", "O 0.856 -1.967 -0.795", "H 0.860 2.636 0.031", "H -1.604 -0.457 0.723", "H 1.805 0.632 0.202", "H 3.257 0.086 0.222", "H 0.319 -1.263 -1.212", "H -1.241 -2.564 1.645", "H -0.547 -2.295 0.280", "H 1.503 -1.446 -0.267"], "saddle 2": ["O -2.089 1.628 -0.858", "Si -1.978 0.766 0.519", "F -1.299 1.566 1.738", "F -3.531 0.784 0.988", "F 0.326 1.055 -0.332", "O -1.658 -0.807 0.524", "O 0.946 -0.717 -2.117", "O 0.672 -2.069 0.297", "O 1.830 0.128 1.559", "H -1.191 1.753 -1.222", "H -0.754 -1.223 0.423", "H 0.736 0.029 -1.486", "H 1.840 -0.536 -2.441", "H 1.219 -1.456 0.841", "H 0.881 -1.797 -0.626", "H 2.755 0.320 1.349", "H 1.296 0.576 0.843"], "the products' complex": ["O -1.400 1.533 -0.405", "Si -2.077 0.629 0.724", "F -1.712 1.205 2.185", "F -3.664 0.846 0.628", "F 0.997 1.422 -0.938", "O -1.828 -0.956 0.695", "O 1.101 -0.889 -2.167", "O 0.580 -1.876 0.366", "O 1.762 0.409 1.355", "H -0.392 1.493 -0.631", "H -0.897 -1.340 0.566", "H 0.342 -0.941 -2.767", "H 1.062 0.026 -1.776", "H 1.093 -1.170 0.830", "H 0.756 -1.682 -0.587", "H 2.727 0.434 1.433", "H 1.553 0.857 0.492"], "saddle 3": ["O -0.838 0.542 -1.358", "Si -1.283 1.537 -0.190", "F -0.349 2.806 0.248", "F -2.517 1.161 0.815", "F -2.277 2.535 -1.102", "O 2.283 0.181 0.302", "O -0.211 0.599 1.179", "O -0.679 -2.025 1.019", "O 0.677 -1.334 -1.117", "H -0.109 -0.367 -1.259", "H 2.653 0.897 -0.236", "H -0.459 -0.367 1.263", "H 0.761 0.575 0.943", "H -0.139 -1.960 0.173", "H -0.145 -2.555 1.630", "H 0.799 -1.786 -1.963", "H 1.832 -0.439 -0.348"], "intermediate 2": ["O -0.844 0.580 -1.370", "Si -1.268 1.540 -0.136", "F -0.336 2.814 0.287", "F -2.516 1.136 0.837", "F -2.258 2.528 -1.055", "O 2.239 0.188 0.282", "O -0.213 0.590 1.135", "O -0.681 -1.985 0.982", "O 0.741 -1.398 -1.072", "H -0.204 -0.227 -1.268", "H 2.589 0.896 -0.279", "H -0.463 -0.387 1.219", "H 0.770 0.567 0.898", "H -0.103 -1.935 0.141", "H -0.178 -2.514 1.620", "H 0.929 -1.917 -1.865", "H 1.794 -0.476 -0.354"], "saddle 4": ["O -0.928 0.565 -1.375", "Si -1.258 1.547 -0.111", "F -0.287 2.824 0.219", "F -2.494 1.192 0.902", "F -2.268 2.533 -1.018", "O 2.123 0.169 0.302", "O -0.187 0.616 1.082", "O -0.707 -2.011 0.979", "O 0.856 -1.377 -1.053", "H -0.269 -0.187 -1.285", "H 2.477 0.888 -0.242", "H -0.472 -0.334 1.211", "H 0.848 0.529 0.794", "H -0.096 -1.985 0.186", "H -0.249 -2.547 1.643", "H 1.290 -1.807 -1.802", "H 1.620 -0.614 -0.431"]}, "run_times": ["search by a learned potential (OrbMol-v2) plus a model of solvation, 2 runs (11 to 17 atoms): 298 to 1,211 s each on 16 vCPUs (AMD EPYC).", "convergence of saddles, with the descents to their ends, by B3LYP-D4 in C-PCM water, in PySCF, 4 runs (17 atoms): 189 to 452 s each on 8 vCPUs (AMD EPYC, Intel Xeon).", "relaxation of the lowest candidates by B3LYP-D4 in C-PCM water, in PySCF, 4 runs (17 atoms): 185 to 253 s each on 8 vCPUs (AMD EPYC, Intel Xeon).", "vibrations by B3LYP-D4 in C-PCM water, in PySCF, 8 runs (17 atoms): 222 to 274 s each on 16 vCPUs (AMD EPYC).", "search by a learned potential (OrbMol-v2) plus a model of solvation, 4 runs (2 to 7 atoms): 10 to 118 s each on 4 vCPUs (AMD EPYC).", "relaxation of the lowest candidates by B3LYP-D4 in C-PCM water, in PySCF, 5 runs (2 to 11 atoms): 12 to 108 s each on 4 vCPUs (AMD EPYC).", "vibrations by B3LYP-D4 in C-PCM water, in PySCF, 5 runs (2 to 11 atoms): 7 to 101 s each on 4 vCPUs (AMD EPYC).", "def2-TZVPD single points in PySCF, in four functionals in SMD water, and in ωB97M-V also in C-PCM and a vacuum, 13 runs (2 to 17 atoms): 11 to 307 s each on 4 vCPUs (AMD EPYC, Intel Xeon)."]}